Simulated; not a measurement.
{"material": "amorphous As₃₅Ge₃₄S₃₁", "family": "infrared chalcogenide glasses", "design": {"base": "S", "second": "Ge", "second_percent": 34, "third": "As", "third_percent": 35, "fourth": null, "fourth_percent": 0}, "nominal_atomic_percent": {"As": 35.0, "Ge": 34.0, "S": 31.0}, "method": "One cell of this glass, which learned potentials quenched from the melt and DFT then relaxed. One cell's values scatter about the glass's. The melts were cooled under a load, which was chosen to bring six trial glasses near their measured densities. So fast a quench leaves more disorder than a real glass has, and the composition may really crystallise or unmix. VASP then calculated the cells in r²SCAN+rVV10 at one k-point, without spin. A cell counts as relaxed if no force is over 0.15 eV/Å. A learned potential proposes how the ions follow a strain or a field, and directions in which it slides are pinned. That can leave one cell's modulus a fifth too high. The moduli are Voigt's averages, an upper bound. Neighbours are counted within 0.4 Å of the sum of their covalent radii but not across four-membered rings, and their means are over the atoms. The mean bond length averages each kind of bond's median. The formation energy is from the elements' crystals and molecules, whose runs had their own cutoff and k-meshes, with no correction. The electrons' responses are plain r²SCAN's. The spectrum is of independent electrons on a finer mesh, with the empty bands raised by HSE06's shift. Tauc's line is fitted where α is 100,000 to 400,000 per cm. The index is at 1550 nm, from that spectrum alone. The index leaves out the defects' absorption, below the Tauc gap or under 0.25 eV in r²SCAN. A nearly gapless cell's index can be a fifth from the others'.", "check_against_measurements": {"summary": "Against measurements on chalcogenide films and glasses, this method's mean error, and its root-mean-square error in a change, were: density 3% low and 4% (32 cases, and 1 with no value); Young's modulus 14% low and 20% (32 cases); index 7% high and 11% (18 cases); dielectric constant κ 4% high and 24% (8 cases, and 2 with no value); Tauc gap 22% low and 29% (27 cases). Over amorphous materials of all sorts, they were 1% high and 2% for 50 bond lengths, and 1% high and 13% for 53 coordination numbers. Between like materials the Tauc gap did no better than predicting no change. There were too few cases to judge dielectric constant κ. No formation energy or thermal conductivity was compared.", "properties": {"density": {"bar": "met", "least_change_taken_as_resolved": "10%"}, "Young's modulus": {"bar": "missed, with an error in a change of 20%, against a bar of 13% and 44% for predicting no change", "least_change_taken_as_resolved": "22%"}, "refractive index": {"bar": "missed, with an error in a change of 11%, against a bar of 3.5% and 22% for predicting no change", "least_change_taken_as_resolved": "13%"}, "mean bond length": {"bar": "missed, with an error in a change of 2.7% among films, against a bar of 2% and 22% for predicting no change", "least_change_taken_as_resolved": "4%"}, "mean coordination number": {"bar": "missed, with an error in a change of 13% (15% among films), against a bar of 10% and 69% for predicting no change", "least_change_taken_as_resolved": "17%"}}, "failed": {"Tauc gap, between like materials": "an error in a change of 29%, against a bar of 9% and 24% for predicting no change"}}, "atoms_in_the_cell": {"As": 34, "Ge": 33, "S": 30}, "density_g_per_cm3": 4.188, "youngs_modulus_gpa": 41.096, "mean_coordination": 3.01, "mean_bond_length_angstrom": 2.396, "formation_energy_ev_per_atom": -0.075, "static_dielectric_constant": 15.273, "refractive_index": 3.615, "tauc_gap_ev": 0.806, "bulk_modulus_gpa": 27.313, "shear_modulus_gpa": 16.449, "electronic_dielectric_constant": 11.114, "hse06_gap_between_levels_at_gamma_ev": 0.762, "failures": [], "structure_from_the_learned_potential": {"cubic_cell_side_angstrom": 13.322, "positions_angstrom": {"As": [[6.968, 12.785, 3.919], [8.81, 7.87, 5.934], [9.741, 9.849, 3.253], [10.54, 7.358, 2.328], [10.905, 3.199, 9.572], [0.207, 2.624, 6.415], [8.028, 9.685, 7.4], [1.203, 4.337, 9.892], [7.655, 8.705, 3.736], [13.169, 7.936, 7.856], [13.094, 0.221, 6.069], [10.804, 4.63, 5.599], [0.218, 0.49, 3.672], [11.939, 6.63, 11.718], [10.87, 9.161, 5.37], [5.685, 10.131, 6.762], [8.395, 6.08, 2.505], [0.149, 10.355, 8.47], [10.419, 2.386, 6.693], [7.497, 11.433, 10.661], [5.82, 12.415, 7.776], [8.6, 7.818, 12.986], [11.454, 1.528, 2.846], [9.375, 12.741, 9.716], [12.203, 1.145, 9.491], [9.008, 12.432, 5.258], [7.568, 7.92, 9.065], [9.13, 5.49, 12.169], [0.853, 7.659, 11.566], [9.447, 4.356, 1.026], [9.397, 6.469, 8.319], [6.17, 7.259, 0.101], [11.951, 7.19, 4.358], [11.669, 5.221, 1.414]], "Ge": [[2.01, 12.788, 6.797], [5.507, 0.337, 5.727], [0.589, 10.183, 10.981], [12.401, 0.995, 11.926], [6.183, 10.556, 4.356], [12.81, 11.602, 2.731], [8.848, 1.846, 10.642], [1.482, 6.809, 9.315], [8.211, 13.113, 7.587], [4.298, 0.065, 10.93], [9.746, 1.341, 4.6], [4.443, 3.79, 1.089], [0.384, 8.453, 3.164], [7.031, 4.894, 6.681], [1.953, 3.735, 5.035], [3.803, 5.822, 7.113], [4.91, 3.491, 9.83], [4.217, 3.277, 3.998], [8.54, 4.824, 4.641], [11.28, 7.516, 9.435], [12.896, 11.941, 12.632], [6.116, 2.765, 5.557], [8.63, 9.204, 10.861], [1.773, 8.335, 0.565], [6.731, 5.15, 12.231], [5.094, 10.986, 1.031], [12.421, 4.24, 11.203], [11.918, 3.878, 3.459], [0.923, 2.19, 8.667], [9.763, 12.968, 0.876], [3.636, 9.64, 12.856], [3.016, 3.513, 11.361], [7.64, 12.174, 13.015]], "S": [[4.993, 8.23, 11.76], [5.834, 1.516, 9.91], [13.18, 2.919, 12.88], [8.294, 2.127, 7.541], [3.6, 7.238, 8.826], [4.3, 10.554, 3.059], [12.985, 8.907, 1.041], [6.21, 3.183, 13.186], [4.044, 3.648, 7.728], [10.82, 11.236, 13.082], [10.783, 9.557, 10.213], [5.536, 13.062, 0.196], [3.697, 2.016, 2.193], [2.244, 7.335, 2.477], [2.815, 10.661, 11.06], [1.011, 12.099, 0.978], [0.789, 4.232, 3.205], [7.912, 2.624, 3.867], [5.468, 6.447, 5.837], [3.365, 0.013, 5.083], [0.885, 10.36, 4.145], [7.205, 10.265, 0.89], [1.872, 5.799, 6.02], [10.241, 1.348, 12.59], [6.355, 5.133, 10.018], [2.203, 10.649, 7.53], [2.721, 1.436, 12.019], [3.055, 4.937, 13.069], [4.853, 5.119, 2.811], [2.545, 0.617, 8.676]]}}, "structure_relaxed_by_dft": {"cubic_cell_side_angstrom": 13.279, "positions_angstrom": {"As": [[6.967, 12.683, 3.891], [8.965, 7.717, 6.17], [9.55, 9.825, 3.418], [10.534, 7.376, 2.382], [10.8, 3.251, 9.647], [0.174, 2.559, 6.314], [8.015, 9.643, 7.399], [1.204, 4.308, 9.813], [7.615, 8.544, 3.891], [13.06, 7.949, 7.772], [13.049, 0.166, 5.946], [10.745, 4.59, 5.593], [0.265, 0.524, 3.57], [11.933, 6.667, 11.691], [10.929, 9.115, 5.481], [5.671, 10.002, 6.667], [8.387, 6.09, 2.507], [0.139, 10.339, 8.369], [10.386, 2.338, 6.694], [7.476, 11.415, 10.651], [5.763, 12.274, 7.724], [8.605, 7.87, 12.963], [11.42, 1.521, 2.808], [9.356, 12.711, 9.74], [12.086, 1.2, 9.48], [8.976, 12.336, 5.276], [7.46, 7.941, 9.095], [9.096, 5.524, 12.084], [0.888, 7.656, 11.51], [9.399, 4.358, 0.964], [9.278, 6.403, 8.409], [6.166, 7.309, 0.104], [11.941, 7.15, 4.404], [11.591, 5.268, 1.371]], "Ge": [[1.999, 12.738, 6.727], [5.507, 0.285, 5.698], [0.594, 10.125, 10.867], [12.421, 1.031, 11.909], [6.105, 10.454, 4.235], [12.803, 11.526, 2.643], [8.834, 1.821, 10.806], [1.448, 6.789, 9.24], [8.161, 13.06, 7.609], [4.364, 0.005, 11.021], [9.75, 1.291, 4.591], [4.42, 3.799, 1.063], [0.433, 8.424, 3.218], [6.97, 4.843, 6.631], [1.934, 3.691, 4.955], [3.772, 5.788, 7.079], [4.882, 3.443, 9.806], [4.206, 3.233, 3.973], [8.492, 4.777, 4.61], [11.221, 7.514, 9.41], [12.926, 11.888, 12.531], [6.115, 2.705, 5.51], [8.592, 9.202, 10.852], [1.79, 8.382, 0.583], [6.698, 5.189, 12.178], [5.065, 10.995, 0.992], [12.43, 4.265, 11.188], [11.851, 3.893, 3.425], [0.853, 2.164, 8.581], [9.816, 12.884, 0.96], [3.623, 9.683, 12.759], [2.986, 3.48, 11.32], [7.64, 12.236, 13.001]], "S": [[4.999, 8.24, 11.689], [5.8, 1.454, 9.836], [13.194, 2.958, 12.885], [8.256, 2.126, 7.558], [3.579, 7.229, 8.77], [4.198, 10.552, 2.99], [12.956, 8.908, 1.104], [6.193, 3.198, 13.106], [4.012, 3.61, 7.702], [10.848, 11.197, 13.021], [10.709, 9.579, 10.095], [5.516, 13.102, 0.234], [3.638, 2.02, 2.137], [2.314, 7.36, 2.481], [2.812, 10.63, 10.907], [1.116, 12.042, 0.912], [0.767, 4.264, 3.134], [7.935, 2.573, 3.795], [5.427, 6.412, 5.776], [3.352, 0.035, 5.024], [0.888, 10.365, 4.17], [7.191, 10.308, 0.912], [1.835, 5.74, 5.993], [10.279, 1.37, 12.681], [6.273, 5.139, 9.972], [2.214, 10.591, 7.456], [2.691, 1.397, 11.976], [3.028, 4.954, 12.996], [4.875, 5.088, 2.802], [2.41, 0.526, 8.677]]}}, "run_times": ["melt and quench on a learned NEP in LAMMPS, and an anneal on PET-MAD-S 1.6, 6 runs (97 to 103 atoms): 953 to 1,072 s each on 4 vCPUs (Intel Xeon).", "r²SCAN+rVV10 relaxation in VASP, 6 runs (97 to 103 atoms): 310 to 1,764 s each on 16 vCPUs (AMD EPYC, Intel Xeon).", "r²SCAN response to a field in VASP, 4 runs (97 to 103 atoms): 1,531 to 4,398 s each on 16 vCPUs (AMD EPYC, Intel Xeon).", "r²SCAN+rVV10 force constants in VASP, 4 runs (97 to 103 atoms): 388 to 779 s each on 16 vCPUs (AMD EPYC, Intel Xeon).", "r²SCAN+rVV10 elastic constants in VASP, 6 runs (97 to 103 atoms): 650 to 1,581 s each on 16 vCPUs (AMD EPYC, Intel Xeon).", "HSE06 levels in VASP, 4 runs (97 to 103 atoms): 118 to 196 s each on 16 vCPUs (AMD EPYC, Intel Xeon).", "r²SCAN optical spectrum in VASP, 4 runs (97 to 103 atoms): 348 to 687 s each on 16 vCPUs (AMD EPYC, Intel Xeon)."]}